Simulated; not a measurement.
{"formula": "C12H10O4PbS2", "space_group": "C2/c", "property": "refractive index and optical absorption", "method": {"name": "r²SCAN+rVV10 by independent particles, moved to HSE06's gap, without excitons, local fields, phonons or spin–orbit coupling", "program": "dft", "known_error": "In our tests on three crystals of molecules or rare-gas atoms the refractive index was 6 to 9% too high, partly because their relaxed cells are denser than the measured ones."}, "notes": ["Local fields, which are strong in a molecule or a molecular ion, would lower the index most along its bonds, and can halve the birefringence, though they hardly changed a carbonate's. If p, d or f levels of Pb form a band edge, spin–orbit coupling mixes them, which can brighten a weak or forbidden transition, though not one that parity forbids, and can shrink the spread between polarisations.", "The onsets rest on HSE06's gap, which is too narrow in such crystals, and leave out excitons, which lower a real edge and so take back much of that error, or reverse it. In our two tests, that gap lay 0.3 and 0.4 eV above the measured edge of absorption.", "Coordinates of k are in the reciprocal axes of the conventional cell."], "caution": "The crystal's structure or ground state is in some doubt; see the notes after the results.", "structure": {"cell": {"a": 19.578, "b": 3.969, "c": 16.488, "beta": 90.18}, "sites": [["Pb", "4e", 0, 0.1614, 0.25], ["H", "8f", 0.0476, 0.4708, 0.0457], ["H", "8f", 0.0553, 0.0386, 0.0267], ["H", "8f", 0.12, 0.2564, 0.0827], ["H", "8f", 0.2383, 0.4446, 0.2783], ["H", "8f", 0.2305, 0.1907, 0.5784], ["C", "8f", 0.0845, 0.2712, 0.0317], ["C", "8f", 0.0974, 0.2537, 0.8784], ["C", "8f", 0.1216, 0.339, 0.9557], ["C", "8f", 0.1415, 0.3257, 0.8106], ["C", "8f", 0.2039, 0.4904, 0.8269], ["C", "8f", 0.2226, 0.4325, 0.4038], ["O", "8f", 0.0379, 0.1162, 0.8705], ["O", "8f", 0.1825, 0.5081, 0.4668], ["S", "8f", 0.1185, 0.2206, 0.7142]], "relaxed_in": "r²SCAN+rVV10", "starting_structure": "a measured one from the Crystallography Open Database"}, "values": {"refractive_index_at_long_wavelengths": 2.06, "electronic_permittivity": 4.26, "refractive_index_at_589_nm": 2.28, "refractive_index_at_589_nm_by_polarisation": {"along b": 1.89, "along a": 2.18, "along c": 2.7}, "birefringence_at_long_wavelengths": 0.493, "birefringence_at_589_nm": 0.814, "abbe_number": null, "onset_of_direct_absorption_at_1_per_μm_eV": 2.53, "onset_above_band_gap_eV": 0.03, "onset_of_direct_absorption_at_10_per_μm_eV": 2.61, "direct_absorption_at_589_nm_per_μm": 0, "efficiency_of_an_ideal_solar_cell_0.5_μm_thick_by_direct_absorption_percent": 11.7}, "ground_state": {"method": "r²SCAN+rVV10", "program": "dft", "energy_above_hull_meV_per_atom": 269, "magnetic_order": "none"}, "notes_on_the_results": {"notes": ["Every transition is moved up by 0.63 eV, which makes the least direct gap 2.53 eV, as in HSE06. The band gap in HSE06 is 2.50 eV, and without phonons nothing is absorbed between the two.", "The transition across r²SCAN+rVV10's least direct gap, at a point near k = (0.9, 0.42, 0.07), is weak: its Kane energy 2|p|²/m is 0.07 eV, as a mean over polarisations. The first transition at that point whose mean Kane energy is 1 eV or more lies 2.12 eV higher. But absorption is strong just above that gap, so the transition across the least direct gap doesn't describe the edge.", "Some polarisation reaches 1 per μm at 2.53 eV, and at 2.68 eV all of them do, a spread of 0.15 eV. The first polarisation lies along c and the last along b, 90° apart.", "Up to 10 eV, the mean ε₂, smoothed by 0.1 eV, has 6 peaks, of which the lowest in energy and the most prominent are 4.3 at 3.1 eV, 4.6 at 4.6 eV, 3.7 at 6.5 eV and 2.6 at 7.8 eV.", "The mean index rises by 0.5354 from 656 to 486 nm, for an Abbe number of 2.4, which doesn't count, since the crystal absorbs at or near those wavelengths.", "Sunlight (AM1.5G) offers 6.1 mA/cm² above the band gap of 2.50 eV, of which a film 500 nm thick on a mirror, with no reflection at its front, absorbs 5.8. With only the radiative loss of a perfect absorber with that gap, a film's efficiency would be 11.7%.", "The remaining notes are on the crystal's structure and ground state.", "In our tests on crystals of molecules, so narrow a gap in r²SCAN+rVV10 was typically 25 to 40% narrower than HSE06's, which may itself be too narrow."]}, "run_times": {"this_property": ["HSE06 single point with band energies (58 atoms, 20 k-points, bands at 6 k-points): 2.3 min on 32 vCPUs (Intel Xeon).", "r²SCAN+rVV10 single point with independent-particle optics (58 atoms, 40 k-points, 257 bands, k·p interpolation between the k-points): 67 s on 16 vCPUs (Intel Xeon).", "r²SCAN+rVV10 single point with independent-particle optics (58 atoms, 40 k-points, 1 k-point for the optics, 77 empty bands): 57 s on 16 vCPUs (Intel Xeon).", "Together these used 1.8 vCPU-hours."]}}